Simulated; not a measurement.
{"formula": "Cu2ZnGeSe2S2", "space_group": "Pmn2_1", "property": "Pockels effect", "method": {"name": "r²SCAN perturbation theory for χ⁽²⁾, the Raman tensors, the Born charges and the vibrations at Γ, in a clamped cell at 0 K and at low optical frequency", "program": "The DFT code, with our own scripts for combining those by Veithen, Gonze and Ghosez's formula", "known_error": "The error of these figures isn't known, since our tests against measurement counted no such run."}, "notes": ["Copper's filled 3d levels lie too high in r²SCAN, which often makes the gap far too narrow, so the electrons' response may be several times too large.", "The remaining notes are on the crystal's structure and ground state.", "r²SCAN puts Cu's and Ag's filled d levels too high, so such a compound's gap is typically 0.6 to 1.1 eV too narrow, and can close."], "caution": "Some of these results are doubtful; see the notes after them.", "structure": {"cell": {"a": 7.672, "b": 6.646, "c": 6.309}, "sites": [["Cu", "4b", 0.249, 0.1895, 0], ["Zn", "2a", 0, 0.3541, 0.485], ["Ge", "2a", 0, 0.6616, 0.9889], ["Se", "4b", 0.2479, 0.8385, 0.1195], ["S", "2a", 0, 0.3431, 0.1126], ["S", "2a", 0, 0.6768, 0.6288]], "relaxed_in": "r²SCAN", "starting_structure": "a calculated one from the Materials Project"}, "values": {"largest_r_pm_per_V": null, "largest_n3r_pm_per_V": null, "largest_n3r_over_the_permittivity_along_the_field_pm_per_V": null}, "ground_state": {"method": "r²SCAN", "program": "dft", "energy_above_hull_meV_per_atom": 7, "magnetic_order": "none"}, "notes_on_the_results": {"notes": ["This run failed a check, so its figures are only in these notes, as calculated, and aren't given as values. In r²SCAN the least direct gap is only 0.62 eV, under our limit of 0.7 eV, below which a response of third order depends strongly on the gap, and may not be converged.", "The electrons' response keeps r²SCAN's own gap, which is about 0.6 eV on its k-mesh, though a mesh can miss the band edges. The cell is clamped, as above its acoustic resonances, so the part that a piezoelectric strain adds is left out.", "r in pm/V, with its electrons' and its ions' parts in brackets, and x, y and z along a, b and c: r₃₃ = +4.43 (+3.87, +0.56), r₂₃ = −3.41 (−2.04, −1.38), r₄₂ = −2.48 (−1.98, −0.50), r₅₁ = −0.87 (−0.63, −0.24), r₁₃ = −0.85 (−0.66, −0.19), and symmetry gives the rest.", "The largest coefficient for any polarisation of the light and direction of the field is 4.43 pm/V, for light polarised along c and a field along c. The clamped permittivity along that field is 11.2.", "Of that coefficient, taken as positive, the electrons give +3.87 pm/V and the ions +0.56. The ions' largest parts come from the vibrations at 186 cm⁻¹ (+1.26 pm/V, with its kinetic energy 57% on Se, 29% on Cu and 10% on Ge), 339 cm⁻¹ (−0.92 pm/V, with 78% on S and 20% on Ge) and 242 cm⁻¹ (+0.50 pm/V, with 52% on Se, 28% on Ge and 15% on S).", "The electrons' refractive index n at low frequency is 2.908 for light polarised along a, 2.947 along b and 2.991 along c. A field E changes the refractive index n by −n³rE/2.", "The product n³r reaches 118 pm/V, for about the same light and field as r.", "The ratio of n³r to the clamped permittivity along the field reaches 10.6 pm/V, for about the same light and field as r.", "The remaining notes are on the crystal's structure and ground state.", "Learned potentials relaxed some other structures of this formula and put them higher, and DFT didn't calculate them, so one may still be lower."]}, "run_times": {"this_property": ["r²SCAN DFPT Raman tensors and χ⁽²⁾ with their ground state (16 atoms, 48 k-points, 336-point k-mesh for the density and further k-points of its own for the field's response): 33 min on 16 vCPUs (AMD EPYC).", "r²SCAN DFPT Γ-point phonons, permittivity and Born charges with their ground state (16 atoms, 120 k-points, further k-points of its own for the field's response): 3.0 min on 16 vCPUs (AMD EPYC).", "Together these used 9.7 vCPU-hours."]}}